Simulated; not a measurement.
{"formula": "YGa6", "space_group": "P4/nbm", "property": "Bader charges", "method": {"name": "r²SCAN, with Bader's analysis of the density", "program": "our DFT code", "known_error": "In our tests on over 100 crystals, our DFT code's and VASP's mean charges of an element differed by 0.01 e in the median, and by about 0.3 e at most, in perchlorates, where our DFT code's match a calculation with all the electrons."}, "notes": ["Sites are numbered by element in the order of the structure's list, and are given only where an element's atoms differ by 0.05 e or more.", "A Bader charge is not an oxidation state: in a salt it's usually smaller, and in an alloy it also counts how the atoms share the space.", "Our own script averages the atoms' charges, and gives any maximum of the density on a bond between two like atoms of a non-metal or metalloid to those atoms.", "Electrons between the atoms, as in an electride, count as an atom's unless the density has a maximum there."], "structure": {"origin_choice": 2, "cell": {"a": 5.933, "c": 7.505}, "sites": [["Y", "2c", 0.75, 0.25, 0], ["Ga", "4g", 0.25, 0.25, 0.1616], ["Ga", "8m", 0.064, 0.936, 0.3499]], "relaxed_in": "r²SCAN", "starting_structure": "a measured one from the Crystallography Open Database"}, "values": {"mean_charges_e": {"Y": 1.59, "Ga": -0.27}, "charges_of_unlike_sites_e": {"Ga1": -0.58, "Ga2": -0.11}, "mean_basin_volumes_Å3": {"Y": 16.8, "Ga": 19.2}}, "ground_state": {"method": "r²SCAN", "program": "our DFT code", "energy_above_hull_meV_per_atom": 0, "magnetic_order": "none"}, "run_times": {"this_property": ["Our DFT code, r²SCAN single point with Bader charges (14 atoms, 360 k-points): 27 s on 4 vCPUs (AMD EPYC)."]}}